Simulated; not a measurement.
{"formula": "C12H20Cl2N2OPt", "space_group": "P-1", "property": "refractive index and optical absorption", "method": {"name": "r²SCAN+rVV10 by independent particles, moved to HSE06's gap, without excitons, local fields, phonons or spin–orbit coupling", "program": "dft", "known_error": "In our tests on three crystals of molecules or rare-gas atoms the refractive index was 6 to 9% too high, partly because their relaxed cells are denser than the measured ones."}, "notes": ["If p, d or f levels of Pt form a band edge, spin–orbit coupling mixes them, which can brighten a weak or forbidden transition, though not one that parity forbids, and can shrink the spread between polarisations.", "If this gap lies between the filled and the empty d levels of Pt, excitations within that shell can absorb light far below it.", "The onsets rest on HSE06's gap, which is too narrow in such crystals, and leave out excitons, which lower a real edge and so take back much of that error, or reverse it. In our two tests, that gap lay 0.3 and 0.4 eV above the measured edge of absorption.", "Coordinates of k are in the reciprocal axes of the conventional cell.", "The remaining notes are on the crystal's structure and ground state.", "In a crystal of molecules, the gap in r²SCAN+rVV10 was typically 35 to 45% narrower than by G₀W₀ in our tests.", "With spin–orbit coupling a gap in r²SCAN+rVV10 is usually too narrow, so it needn't be nearer the real one than the gap without."], "values": {"refractive_index_at_long_wavelengths": 1.77, "electronic_permittivity": 3.13, "refractive_index_at_589_nm": 1.81, "refractive_index_at_589_nm_by_polarisation": {"at 39° from c": 1.7, "at 14° from b": 1.82, "at 34° from a": 1.88}, "birefringence_at_long_wavelengths": 0.16, "birefringence_at_589_nm": 0.179, "abbe_number": 29, "onset_of_direct_absorption_at_1_per_μm_eV": 4.27, "onset_above_band_gap_eV": 0.09, "onset_of_direct_absorption_at_10_per_μm_eV": 4.36, "direct_absorption_at_589_nm_per_μm": 0, "efficiency_of_an_ideal_solar_cell_0.5_μm_thick_by_direct_absorption_percent": 0.0}, "structure": {"cell": {"a": 6.347, "b": 9.827, "c": 12.466, "alpha": 107.55, "beta": 91.68, "gamma": 107.69}, "sites": [["N", "2i", 0.2072, 0.1517, 0.2827], ["N", "2i", 0.2775, 0.2107, 0.0669], ["H", "2i", 0.0264, 0.4582, 0.2515], ["H", "2i", 0.0351, -0.0006, 0.6621], ["H", "2i", 0.0728, 0.2818, 0.408], ["H", "2i", 0.1096, 0.511, 0.6246], ["H", "2i", 0.12, 0.9167, 0.2381], ["H", "2i", 0.1605, 0.6164, 0.3746], ["H", "2i", 0.1356, 0.4249, 0.0345], ["H", "2i", 0.1588, 0.1516, 0.5477], ["H", "2i", 0.2155, 0.9133, 0.4335], ["H", "2i", 0.2128, 0.1797, 0.9836], ["H", "2i", 0.2978, 0.3863, 0.3535], ["H", "2i", 0.298, 0.2001, 0.7691], ["H", "2i", 0.3366, 0.7018, 0.1119], ["H", "2i", 0.361, 0.1579, 0.2569], ["H", "2i", 0.33, 0.6561, 0.8046], ["H", "2i", 0.383, 0.1499, 0.068], ["H", "2i", 0.4111, 0.3989, 0.5517], ["H", "2i", 0.4485, 0.0158, 0.3847], ["H", "2i", 0.4345, 0.1628, 0.5828], ["H", "2i", 0.4352, 0.688, 0.5464], ["Pt", "2i", 0.0039, 0.1493, 0.1487], ["C", "2i", -0.0003, 0.4552, 0.676], ["C", "2i", 0.1317, 0.011, 0.3143], ["C", "2i", 0.2382, 0.2888, 0.3827], ["C", "2i", 0.2868, 0.0166, 0.4121], ["C", "2i", 0.296, 0.4694, 0.0871], ["C", "2i", 0.2915, 0.4204, 0.7771], ["C", "2i", 0.3176, 0.1566, 0.5142], ["C", "2i", 0.3932, 0.3716, 0.1117], ["C", "2i", 0.3981, 0.2983, 0.48], ["C", "2i", 0.4089, 0.6237, 0.1311], ["C", "2i", 0.3856, 0.3205, 0.8022], ["C", "2i", 0.4026, 0.576, 0.8197], ["O", "2i", 0.0898, 0.3572, 0.7111], ["Cl", "2i", 0.216, 0.8536, 0.0036], ["Cl", "2i", 0.305, 0.906, 0.7589]], "relaxed_in": "r²SCAN+rVV10", "starting_structure": "a measured one from the Crystallography Open Database"}, "ground_state": {"method": "r²SCAN+rVV10", "program": "dft", "energy_above_hull_meV_per_atom": 163, "magnetic_order": "none"}, "notes_on_the_results": {"notes": ["Every transition is moved up by 1.06 eV, which makes the least direct gap 4.20 eV, as in HSE06. That is also its band gap, to within 0.02 eV.", "The transition across r²SCAN+rVV10's least direct gap, at the zone-boundary point k = (0.5, −0.5, 0.5), is weak: its Kane energy 2|p|²/m is 0.01 eV, as a mean over polarisations. The first transition at that point whose mean Kane energy is 1 eV or more lies 1.20 eV higher.", "Some polarisation reaches 1 per μm at 4.23 eV, and each has done so by 5.17 eV. But they don't all reach it at once until 5.36 eV.", "Up to 11 eV, the mean ε₂, smoothed by 0.1 eV, has peaks of 0.77 at 4.4 eV, 3.5 at 5.6 eV, 3.1 at 6.4 eV and 1.9 at 7.9 eV."]}, "run_times": {"this_property": ["HSE06 single point with band energies (76 atoms, 12 k-points, bands at 6 k-points): 51 s on 32 vCPUs (Intel Xeon).", "r²SCAN+rVV10 single point with independent-particle optics (76 atoms, 30 k-points, 301 bands, k·p interpolation between the k-points): 1.8 min on 16 vCPUs (Intel Xeon).", "r²SCAN+rVV10 single point with independent-particle optics (76 atoms, 30 k-points, 1 k-point for the optics, 114 empty bands): 36 s on 16 vCPUs (AMD EPYC).", "Together these used 66 vCPU-minutes."]}}